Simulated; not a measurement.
{"series": "A molecule breaks one of a surface atom's bonds (the etchant: H₂O; the proton's relay: H₂O; the surface: Ge(100)-(2×1), with one SH and one H on each dimer, and every SH on the same side of the row; the site: 2; the atom's end groups: (SH); the atom's bonds to the solid: 3; the kind of bond: one to the solid)", "what_changes": "the bond", "about": "These values are gathered from the members' own records, and the series may have further members that aren't given here. A pair of members is compared in the methods that have both. The methods disagree on it if two put it in opposite orders, each by more than any stated margin, and it's otherwise too close to tell if one is within that margin. Signs are counted likewise. A percentage is null where the mean size is within the margin. Agreement between methods doesn't show that they're right.", "quantities": [{"quantity": "the barrier from the lowest earlier minimum on the surface to the saddle, in eV", "methods_and_checks": ["Plane-wave PAW DFT on slabs in the DFT code, with no zero-point terms. A learned potential proposed the structures, r²SCAN+rVV10 converged them, and any other method is a single point on those. Where 17 saddles from the same search were set against experiments, mostly for small molecules on silicon and metals, r²SCAN+rVV10's energy from the gas was off by 0.38 eV on average (70% of their mean size), and too low in 16. Against seven measured activation energies of eliminations from silanes, halodisilanes and germanes in the gas, r²SCAN+rVV10 with zero-point terms was off by 0.18 eV on average (8%), and missed our mark on the changes between like reactions (0.28 eV off, or about 100% of their mean size). On those molecules ωB97M-V (7%) and CCSD(T) (5%) met our marks. The highest step of one atom's removal didn't predict the measured activation energies of eight whole etches of Si and SiO₂, and missed our mark. Three of those, all by halogens or their atoms, had a stage for which no path to a stable product was found, and the other five were off by 0.8 eV on average (about 80%). RPBE has no dispersion term, so can put a state that dispersion binds, as it does a large adsorbed molecule, far too high. The methods' agreement is therefore also counted without it."], "members": [{"member": "to *Ge (a back bond)", "r²SCAN+rVV10": 2.09, "HSE06-D3(BJ)": 2.27, "rev-vdW-DF2": 1.94, "RPBE": 2.23, "ωB97M-V": 2.41}, {"member": "to *GeH (a dimer bond)", "r²SCAN+rVV10": 1.46, "HSE06-D3(BJ)": 1.5, "rev-vdW-DF2": 1.32, "RPBE": 1.58, "ωB97M-V": 1.58}], "agreement": {"margin": 0.03, "all methods but RPBE": {"on_each_member's_sign": {"agree": 2, "disagree": 0}, "on_each_pair's_order": {"agree": 1, "disagree": 0}}, "all methods": {"on_each_member's_sign": {"agree": 2, "disagree": 0}, "on_each_pair's_order": {"agree": 1, "disagree": 0}}, "HSE06-D3(BJ) against r²SCAN+rVV10": {"on_each_member's_sign": {"agree": 2, "disagree": 0}, "on_each_pair's_order": {"agree": 1, "disagree": 0}, "mean_difference": 0.11, "mean_absolute_difference_as_percent_of_the_mean_size": 6.2, "mean_absolute_difference_in_changes_between_members_as_percent_of_their_mean_size": 22.2}, "rev-vdW-DF2 against r²SCAN+rVV10": {"on_each_member's_sign": {"agree": 2, "disagree": 0}, "on_each_pair's_order": {"agree": 1, "disagree": 0}, "mean_difference": -0.145, "mean_absolute_difference_as_percent_of_the_mean_size": 8.2, "mean_absolute_difference_in_changes_between_members_as_percent_of_their_mean_size": 1.6}, "ωB97M-V against r²SCAN+rVV10": {"on_each_member's_sign": {"agree": 2, "disagree": 0}, "on_each_pair's_order": {"agree": 1, "disagree": 0}, "mean_difference": 0.22, "mean_absolute_difference_as_percent_of_the_mean_size": 12.4, "mean_absolute_difference_in_changes_between_members_as_percent_of_their_mean_size": 31.7}, "RPBE against r²SCAN+rVV10": {"on_each_member's_sign": {"agree": 2, "disagree": 0}, "on_each_pair's_order": {"agree": 1, "disagree": 0}, "mean_difference": 0.13, "mean_absolute_difference_as_percent_of_the_mean_size": 7.3, "mean_absolute_difference_in_changes_between_members_as_percent_of_their_mean_size": 3.2}}}, {"quantity": "the largest rise on the whole way from the reactants to the products, any desorption included, in eV", "methods_and_checks": ["Plane-wave PAW DFT on slabs in the DFT code, with no zero-point terms. A learned potential proposed the structures, r²SCAN+rVV10 converged them, and any other method is a single point on those. Where 17 saddles from the same search were set against experiments, mostly for small molecules on silicon and metals, r²SCAN+rVV10's energy from the gas was off by 0.38 eV on average (70% of their mean size), and too low in 16. Against seven measured activation energies of eliminations from silanes, halodisilanes and germanes in the gas, r²SCAN+rVV10 with zero-point terms was off by 0.18 eV on average (8%), and missed our mark on the changes between like reactions (0.28 eV off, or about 100% of their mean size). On those molecules ωB97M-V (7%) and CCSD(T) (5%) met our marks. The highest step of one atom's removal didn't predict the measured activation energies of eight whole etches of Si and SiO₂, and missed our mark. Three of those, all by halogens or their atoms, had a stage for which no path to a stable product was found, and the other five were off by 0.8 eV on average (about 80%). RPBE has no dispersion term, so can put a state that dispersion binds, as it does a large adsorbed molecule, far too high. The methods' agreement is therefore also counted without it."], "members": [{"member": "to *Ge (a back bond)", "r²SCAN+rVV10": 2.09, "HSE06-D3(BJ)": 2.27, "rev-vdW-DF2": 1.94, "RPBE": 2.23, "ωB97M-V": 2.41}, {"member": "to *GeH (a dimer bond)", "r²SCAN+rVV10": 1.46, "HSE06-D3(BJ)": 1.5, "rev-vdW-DF2": 1.32, "RPBE": 1.58, "ωB97M-V": 1.58}], "agreement": {"margin": 0.03, "all methods but RPBE": {"on_each_member's_sign": {"agree": 2, "disagree": 0}, "on_each_pair's_order": {"agree": 1, "disagree": 0}}, "all methods": {"on_each_member's_sign": {"agree": 2, "disagree": 0}, "on_each_pair's_order": {"agree": 1, "disagree": 0}}, "HSE06-D3(BJ) against r²SCAN+rVV10": {"on_each_member's_sign": {"agree": 2, "disagree": 0}, "on_each_pair's_order": {"agree": 1, "disagree": 0}, "mean_difference": 0.11, "mean_absolute_difference_as_percent_of_the_mean_size": 6.2, "mean_absolute_difference_in_changes_between_members_as_percent_of_their_mean_size": 22.2}, "rev-vdW-DF2 against r²SCAN+rVV10": {"on_each_member's_sign": {"agree": 2, "disagree": 0}, "on_each_pair's_order": {"agree": 1, "disagree": 0}, "mean_difference": -0.145, "mean_absolute_difference_as_percent_of_the_mean_size": 8.2, "mean_absolute_difference_in_changes_between_members_as_percent_of_their_mean_size": 1.6}, "ωB97M-V against r²SCAN+rVV10": {"on_each_member's_sign": {"agree": 2, "disagree": 0}, "on_each_pair's_order": {"agree": 1, "disagree": 0}, "mean_difference": 0.22, "mean_absolute_difference_as_percent_of_the_mean_size": 12.4, "mean_absolute_difference_in_changes_between_members_as_percent_of_their_mean_size": 31.7}, "RPBE against r²SCAN+rVV10": {"on_each_member's_sign": {"agree": 2, "disagree": 0}, "on_each_pair's_order": {"agree": 1, "disagree": 0}, "mean_difference": 0.13, "mean_absolute_difference_as_percent_of_the_mean_size": 7.3, "mean_absolute_difference_in_changes_between_members_as_percent_of_their_mean_size": 3.2}}}, {"quantity": "the saddle's energy from the gas, in eV", "methods_and_checks": ["Plane-wave PAW DFT on slabs in the DFT code, with no zero-point terms. A learned potential proposed the structures, r²SCAN+rVV10 converged them, and any other method is a single point on those. Where 17 saddles from the same search were set against experiments, mostly for small molecules on silicon and metals, r²SCAN+rVV10's energy from the gas was off by 0.38 eV on average (70% of their mean size), and too low in 16. Against seven measured activation energies of eliminations from silanes, halodisilanes and germanes in the gas, r²SCAN+rVV10 with zero-point terms was off by 0.18 eV on average (8%), and missed our mark on the changes between like reactions (0.28 eV off, or about 100% of their mean size). On those molecules ωB97M-V (7%) and CCSD(T) (5%) met our marks. The highest step of one atom's removal didn't predict the measured activation energies of eight whole etches of Si and SiO₂, and missed our mark. Three of those, all by halogens or their atoms, had a stage for which no path to a stable product was found, and the other five were off by 0.8 eV on average (about 80%). RPBE has no dispersion term, so can put a state that dispersion binds, as it does a large adsorbed molecule, far too high. The methods' agreement is therefore also counted without it."], "members": [{"member": "to *Ge (a back bond)", "r²SCAN+rVV10": 1.07, "HSE06-D3(BJ)": 1.35, "rev-vdW-DF2": 1.05, "RPBE": 2.09, "ωB97M-V": 1.44}, {"member": "to *GeH (a dimer bond)", "r²SCAN+rVV10": 0.4, "HSE06-D3(BJ)": 0.53, "rev-vdW-DF2": 0.39, "RPBE": 1.4, "ωB97M-V": 0.57}], "agreement": {"margin": 0.03, "all methods but RPBE": {"on_each_member's_sign": {"agree": 2, "disagree": 0}, "on_each_pair's_order": {"agree": 1, "disagree": 0}}, "all methods": {"on_each_member's_sign": {"agree": 2, "disagree": 0}, "on_each_pair's_order": {"agree": 1, "disagree": 0}}, "HSE06-D3(BJ) against r²SCAN+rVV10": {"on_each_member's_sign": {"agree": 2, "disagree": 0}, "on_each_pair's_order": {"agree": 1, "disagree": 0}, "mean_difference": 0.205, "mean_absolute_difference_as_percent_of_the_mean_size": 27.9, "mean_absolute_difference_in_changes_between_members_as_percent_of_their_mean_size": 22.4}, "rev-vdW-DF2 against r²SCAN+rVV10": {"on_each_member's_sign": {"agree": 2, "disagree": 0}, "on_each_pair's_order": {"agree": 1, "disagree": 0}, "mean_difference": -0.015, "mean_absolute_difference_as_percent_of_the_mean_size": 2.0, "mean_absolute_difference_in_changes_between_members_as_percent_of_their_mean_size": 1.5}, "ωB97M-V against r²SCAN+rVV10": {"on_each_member's_sign": {"agree": 2, "disagree": 0}, "on_each_pair's_order": {"agree": 1, "disagree": 0}, "mean_difference": 0.27, "mean_absolute_difference_as_percent_of_the_mean_size": 36.7, "mean_absolute_difference_in_changes_between_members_as_percent_of_their_mean_size": 29.9}, "RPBE against r²SCAN+rVV10": {"on_each_member's_sign": {"agree": 2, "disagree": 0}, "on_each_pair's_order": {"agree": 1, "disagree": 0}, "mean_difference": 1.01, "mean_absolute_difference_as_percent_of_the_mean_size": 137.4, "mean_absolute_difference_in_changes_between_members_as_percent_of_their_mean_size": 3.0}}}, {"quantity": "the adsorption energy, in eV", "methods_and_checks": ["Plane-wave PAW DFT on slabs in the DFT code, with no zero-point terms. A learned potential proposed the structures, r²SCAN+rVV10 converged them, and any other method is a single point on those. Where 17 saddles from the same search were set against experiments, mostly for small molecules on silicon and metals, r²SCAN+rVV10's energy from the gas was off by 0.38 eV on average (70% of their mean size), and too low in 16. Against seven measured activation energies of eliminations from silanes, halodisilanes and germanes in the gas, r²SCAN+rVV10 with zero-point terms was off by 0.18 eV on average (8%), and missed our mark on the changes between like reactions (0.28 eV off, or about 100% of their mean size). On those molecules ωB97M-V (7%) and CCSD(T) (5%) met our marks. The highest step of one atom's removal didn't predict the measured activation energies of eight whole etches of Si and SiO₂, and missed our mark. Three of those, all by halogens or their atoms, had a stage for which no path to a stable product was found, and the other five were off by 0.8 eV on average (about 80%). RPBE has no dispersion term, so can put a state that dispersion binds, as it does a large adsorbed molecule, far too high. The methods' agreement is therefore also counted without it."], "members": [{"member": "to *Ge (a back bond)", "r²SCAN+rVV10": -1.02, "HSE06-D3(BJ)": -0.92, "rev-vdW-DF2": -0.89, "RPBE": -0.14, "ωB97M-V": -0.97}, {"member": "to *GeH (a dimer bond)", "r²SCAN+rVV10": -1.07, "HSE06-D3(BJ)": -0.96, "rev-vdW-DF2": -0.93, "RPBE": -0.18, "ωB97M-V": -1.01}], "agreement": {"margin": 0.03, "all methods but RPBE": {"on_each_member's_sign": {"agree": 2, "disagree": 0}, "on_each_pair's_order": {"agree": 1, "disagree": 0}}, "all methods": {"on_each_member's_sign": {"agree": 2, "disagree": 0}, "on_each_pair's_order": {"agree": 1, "disagree": 0}}, "HSE06-D3(BJ) against r²SCAN+rVV10": {"on_each_member's_sign": {"agree": 2, "disagree": 0}, "on_each_pair's_order": {"agree": 1, "disagree": 0}, "mean_difference": 0.105, "mean_absolute_difference_as_percent_of_the_mean_size": 10.0, "mean_absolute_difference_in_changes_between_members_as_percent_of_their_mean_size": 20.0}, "rev-vdW-DF2 against r²SCAN+rVV10": {"on_each_member's_sign": {"agree": 2, "disagree": 0}, "on_each_pair's_order": {"agree": 1, "disagree": 0}, "mean_difference": 0.135, "mean_absolute_difference_as_percent_of_the_mean_size": 12.9, "mean_absolute_difference_in_changes_between_members_as_percent_of_their_mean_size": 20.0}, "ωB97M-V against r²SCAN+rVV10": {"on_each_member's_sign": {"agree": 2, "disagree": 0}, "on_each_pair's_order": {"agree": 1, "disagree": 0}, "mean_difference": 0.055, "mean_absolute_difference_as_percent_of_the_mean_size": 5.3, "mean_absolute_difference_in_changes_between_members_as_percent_of_their_mean_size": 20.0}, "RPBE against r²SCAN+rVV10": {"on_each_member's_sign": {"agree": 2, "disagree": 0}, "on_each_pair's_order": {"agree": 1, "disagree": 0}, "mean_difference": 0.885, "mean_absolute_difference_as_percent_of_the_mean_size": 84.7, "mean_absolute_difference_in_changes_between_members_as_percent_of_their_mean_size": 20.0}}}, {"quantity": "the reaction energy, in eV"}]}